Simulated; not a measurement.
{"title": "Dissociative adsorption, on bare Cu(110): Ti(NMe₂)₄ dissociates at its bond to NMe₂", "sort": "dissociative adsorption", "process": "Steps of this sort occur in chemical vapour and atomic layer deposition. These molecules and this surface are one of many combinations that were calculated for comparison, and need not be a working process.", "equation": "Ti(NMe₂)₄ → Ti(NMe₂)₃* + NMe₂*", "notation": "A star marks what is bound to the surface. NMe₂ is dimethylamido.", "surface": "bare Cu(110)", "molecules": ["Ti(NMe₂)₄, tetrakis(dimethylamido)titanium (TDMAT)"], "series": [{"series": "on several surfaces: Ti(NMe₂)₄ dissociates at its bond to NMe₂", "what_changes": "the surface", "here": "bare Cu(110)"}, {"series": "on bare Cu(110): TiL₄ dissociates at its bond to L", "what_changes": "the ligand L", "here": "NMe₂"}], "method": {"slab": "The slab was cut from the bulk crystal, with 6 atomic layers. The lowest 2 are held at the bulk's places. The cell has r²SCAN+rVV10's own lattice constants. For this record DFT relaxed all but the 24 held atoms of the slab's 72 (Cu₇₂), in a periodic cell of 10.07 by 10.68 Å at 90° (1.08 nm²) that is 25 Å high.", "dft": "Plane-wave PAW DFT in our DFT code, with a cutoff of 510 eV (around which the plane waves fade out), a 4×4 mesh of k-points shifted from Γ by 0.5 and 0.5 of a step, Gaussian smearing of 0.2 eV and a dipole correction. Each gas is one molecule in a box, at the same cutoff. Structures were converged on r²SCAN+rVV10's own forces, to 0.03 eV/Å unless a doubt says otherwise, by our optimiser, in which a learned potential only chooses the next point. Each energy is then a single point with a search for lower electronic states, magnetic ones included. The values in rev-vdW-DF2 and RPBE are such single points on r²SCAN+rVV10's structures, and not those methods' own minima or saddles. RPBE has no dispersion term, so can put a state that dispersion binds, as it does a large adsorbed molecule, far too high.", "search": "Paths were searched with the potential PET-MAD (PET-MAD-S 1.6, learned from r²SCAN without spin), with D3(BJ) added. From 18 choices of reacting atoms it relaxed 224 poses with the bonds half made, tried to climb from 32 of them to saddles, and drove the bonds from 20 other starts, and found 28 paths, repeats included. The choices were of these sorts: over one Cu atom; with the molecule's Ti brought to a Cu atom bonded to seven Cu, and its N to a Cu atom bonded to seven Cu; with the molecule's Ti brought to a Cu atom bonded to seven Cu, and its N to a Cu atom bonded to eleven Cu; with the molecule's Ti brought to a Cu atom bonded to eleven Cu, and its N to a Cu atom bonded to seven Cu; with the molecule's Ti brought to a Cu atom bonded to eleven Cu, and its N to a Cu atom bonded to eleven Cu; with only the ligand brought to a Cu atom bonded to seven Cu. A second learned potential made 192 further searches for saddles and relaxed 200 poses of the adsorbed gas. 8 of the lowest paths were then tried in DFT. The record gives one that runs downhill from the gas if there is one, and otherwise the lowest, preferring those without side reactions. Each saddle has a negative curvature in DFT, and was followed down on both sides. A lower path, or another reaction altogether, may exist. Any barrier between the gas and the path's start wasn't searched for in DFT.", "zero_point_terms": "They are harmonic, from the vibrations of 14 atoms at and around the reacting bonds, with all the others held. Each is for r²SCAN+rVV10's own states, and needn't suit a method whose value is between others. None is given for a value whose free molecule isn't wholly among those atoms.", "warnings": "The optimiser's points go through the program's interface for dynamics, which can warn of a trajectory's energy whenever the search jumps to an unrelated structure. A real change of electronic state at a given structure shows against its single point, and is then listed as a doubt."}, "known_errors": ["This sort of step missed our check against measurements. Against 10 barriers from the gas to the dissociation of H₂, CH₄ and NH₃ on elemental metals, derived from experiments, r²SCAN+rVV10 was off by 0.34 eV on average (55% of their mean size), and too low in 9. Of 24 differences over 0.3 eV between those cases, r²SCAN+rVV10 had the right sign in 24, and was off by 0.26 eV (35%) on average. Most of the references are for a rigid face, where ours relaxes. That of H₂ on Ru is on the way in from the gas, where ours is a later saddle. No precursor was checked.", "In 97 random steps of this kind, searched with one potential, a second search with twice the tries found a path more than 0.1 eV lower, or one with no barrier, in 16, where barriers averaged 0.9 eV. Three slower ones hadn't ended, and neither search can find a mechanism that wasn't among its routes.", "On our structures, mostly of non-metals, VASP's single points repeated 133 of r²SCAN+rVV10's barriers to 0.008 eV on average (1% of their mean size), and 159 reaction energies to 0.012 eV (1%). A finer k-mesh moved such values by under 0.01 eV on average (under 1%), and by 0.17 eV at most.", "Energies are electronic ones, extrapolated to no smearing, with no zero-point, thermal or entropy terms and no spin–orbit coupling. They hold for this slab and coverage, and the slab's size wasn't varied for this case."], "doubts": ["Some of these results are doubtful; see the notes after them."], "reacting_bonds": {"site_and_mechanism": "with only the ligand brought to a Cu atom bonded to seven Cu", "bonds_to_break": ["Ti73–N84"], "pairs_that_the_search_drew_together": ["N84–Cu67"]}, "outcome": "One saddle was found on the path.", "values": [{"quantity": "barrier", "definition": "The energy of the saddle less that of the path's start.", "eV": {"r²SCAN+rVV10": 0.74, "rev-vdW-DF2": 0.74, "RPBE": 0.75}, "agreement": "The slab's 2 methods with dispersion span 0.00 eV, or 0% of r²SCAN+rVV10's value.", "zero_point_term_to_add_eV": {"r²SCAN+rVV10": -0.03}}, {"quantity": "saddle's energy from the gas", "definition": "The energy of the saddle less that of the reactants apart. It's negative where the saddle lies below the gas's level.", "eV": {"r²SCAN+rVV10": -1.61, "rev-vdW-DF2": -0.83, "RPBE": 2.1}, "agreement": "The slab's 2 methods with dispersion agree on the sign, and span 0.78 eV, or 48% of r²SCAN+rVV10's value. RPBE, without dispersion, has the opposite sign to r²SCAN+rVV10."}, {"quantity": "reverse barrier", "definition": "The energy of the saddle less that of the path's end.", "eV": {"r²SCAN+rVV10": 0.67, "rev-vdW-DF2": 0.6, "RPBE": 0.5}, "agreement": "The slab's 2 methods with dispersion span 0.07 eV, or 10% of r²SCAN+rVV10's value.", "zero_point_term_to_add_eV": {"r²SCAN+rVV10": -0.02}}, {"quantity": "largest rise", "definition": "Each method's own largest rise from one state to a later one, between the reactants and the products, among the states that it calculated. In r²SCAN+rVV10 it's from the path's start to the saddle.", "eV": {"r²SCAN+rVV10": 0.74, "rev-vdW-DF2": 0.74, "RPBE": 2.1}, "agreement": "The slab's 2 methods with dispersion span 0.00 eV, or 0% of r²SCAN+rVV10's value.", "zero_point_term_to_add_eV": {"r²SCAN+rVV10": -0.03}}, {"quantity": "adsorption energy", "definition": "The energy of the path's start less that of the reactants apart. It's negative where the gas binds, before it reacts. Only places near the reacting sites were searched.", "eV": {"r²SCAN+rVV10": -2.35, "rev-vdW-DF2": -1.57, "RPBE": 1.35}, "agreement": "The slab's 2 methods with dispersion agree on the sign, and span 0.78 eV, or 33% of r²SCAN+rVV10's value. RPBE, without dispersion, has the opposite sign to r²SCAN+rVV10."}, {"quantity": "reaction energy", "definition": "The energy of the path's end less that of the reactants apart. It's negative where the step releases energy. The product is the minimum in which this path ends, and may not be the lowest.", "eV": {"r²SCAN+rVV10": -2.28, "rev-vdW-DF2": -1.43, "RPBE": 1.6}, "agreement": "The slab's 2 methods with dispersion agree on the sign, and span 0.85 eV, or 37% of r²SCAN+rVV10's value. RPBE, without dispersion, has the opposite sign to r²SCAN+rVV10."}, {"quantity": "reaction energy to the lowest product found", "definition": "The same equation's energy, to the lowest product of a separate search over sites and conformers, which a learned potential proposed and DFT relaxed. No path to that product was calculated. This case's series take this value. Its route or site, before it relaxed: with only the ligand brought to a Cu atom bonded to seven Cu. In it Cu67 is bonded to N75, Cu56, Cu55, Cu64, Cu70, Cu47, Cu58 and Cu59; N75 is bonded to C76, C74, Cu67 and Cu70.", "eV": {"r²SCAN+rVV10": -2.76, "rev-vdW-DF2": -1.93, "RPBE": 1.0}, "agreement": "The slab's 2 methods with dispersion agree on the sign, and span 0.83 eV, or 30% of r²SCAN+rVV10's value. RPBE, without dispersion, has the opposite sign to r²SCAN+rVV10."}], "rate_constants": {"about": "log₁₀ of rates in s⁻¹ over one saddle at one site, by harmonic transition-state theory. Each takes its method's energies, and r²SCAN+rVV10's quantum vibrations of the atoms that the zero-point terms cover, with those under 50 cm⁻¹ raised to that. The spread is that of the methods with dispersion. It isn't the whole error, since tunnelling, other paths, anharmonic motion and the other atoms' entropy are left out. None is given where a barrier is too low for the theory, or from a molecule that the method binds by under 3kT. They haven't been checked against measurements, and aren't rates of growth or etching.", "tables": [{"of": "From the path's start over the saddle. The molecule can desorb instead, so this doesn't rank gases by how readily they react.", "rates": [{"celsius": 100, "log10_per_second": {"r²SCAN+rVV10": 3.0, "rev-vdW-DF2": 3.0, "RPBE": null}, "spread_in_decades": 0.0}, {"celsius": 200, "log10_per_second": {"r²SCAN+rVV10": 5.1, "rev-vdW-DF2": 5.1, "RPBE": null}, "spread_in_decades": 0.0}, {"celsius": 300, "log10_per_second": {"r²SCAN+rVV10": 6.4, "rev-vdW-DF2": 6.4, "RPBE": null}, "spread_in_decades": 0.0}, {"celsius": 400, "log10_per_second": {"r²SCAN+rVV10": 7.4, "rev-vdW-DF2": 7.4, "RPBE": null}, "spread_in_decades": 0.0}]}, {"of": "Backwards from the path's end over the saddle.", "rates": [{"celsius": 100, "log10_per_second": {"r²SCAN+rVV10": 3.7, "rev-vdW-DF2": 4.6, "RPBE": 6.0}, "spread_in_decades": 0.9}, {"celsius": 200, "log10_per_second": {"r²SCAN+rVV10": 5.6, "rev-vdW-DF2": 6.3, "RPBE": 7.4}, "spread_in_decades": 0.7}, {"celsius": 300, "log10_per_second": {"r²SCAN+rVV10": 6.8, "rev-vdW-DF2": 7.4, "RPBE": 8.3}, "spread_in_decades": 0.6}, {"celsius": 400, "log10_per_second": {"r²SCAN+rVV10": 7.7, "rev-vdW-DF2": 8.2, "RPBE": 9.0}, "spread_in_decades": 0.5}]}]}, "states": {"about": "All of these are r²SCAN+rVV10's, unless a key names another method. An atom's number is its place in the cell, and a bonded neighbour is any atom within about 1.3 times the sum of the covalent radii, which at a saddle can be a mere contact. Energies count from the surface before the step, with any arriving gas far away. An imaginary wavenumber is from DFT's curvature along a direction that the optimiser's model gave, so its size is a lower limit. Atoms' moments are Hirshfeld's. Where a molecule has no bound empty level, its LUMO is a state of its box. A d band's centre is taken from 10 eV below the Fermi level to 5 eV above. The dipole is the whole cell's, and is positive where its positive end is on top.", "in_order": [{"state": "the surface before the step", "is": "a minimum", "bonded_neighbours_Å": {"Cu67": "Cu47 2.45, Cu59 2.46, Cu58 2.46, Cu56 2.46, Cu55 2.46, Cu70 2.52, Cu64 2.52"}, "bader_charges_e": {"Cu67": 0.0}, "work_function_eV": 4.54, "d_band_centres_from_the_fermi_level_eV": {"Cu67": -2.46}, "dipole_e_Å": -0.02}, {"state": "the arriving gas", "is": "a molecule of TiC₈H₂₄N₄", "lengths_Å": {"Ti73–N84": 1.91}, "bonded_neighbours_Å": {"Ti73": "N84 1.91, N102 1.91, N93 1.91, N75 1.91", "N84": "C83 1.44, C85 1.45, Ti73 1.91"}, "bader_charges_e": {"Ti73": 2.07, "N84": -1.22}, "homo_lumo_gap_eV": {"r²SCAN+rVV10": 3.47}}, {"state": "the path's start", "is": "a minimum", "energy_eV": -2.35, "lengths_Å": {"Ti73–N84": 2.03, "N84–Cu67": 2.06}, "bonded_neighbours_Å": {"Cu67": "N84 2.06, Cu55 2.46, Cu58 2.52, Cu70 2.53, Cu47 2.56, Cu56 2.56, Cu59 2.58, Cu64 2.60, Ti73 2.92", "Ti73": "N75 1.94, N102 2.00, N84 2.03, N93 2.07, Cu64 2.74, Cu67 2.92", "N84": "C83 1.46, C85 1.47, Ti73 2.03, Cu67 2.06"}, "bader_charges_e": {"Cu67": 0.14, "Ti73": 1.98, "N84": -1.18, "sum over the atoms from the gas": -0.08}, "work_function_eV": 2.89, "dipole_e_Å": 0.92, "other_bonds_since_the_reactants": "Cu64–Ti73, Cu64–N102, Cu66–N93 and Cu67–Ti73 formed"}, {"state": "the saddle", "is": "a saddle", "energy_eV": -1.61, "lengths_Å": {"Ti73–N84": 2.8, "N84–Cu67": 1.99}, "imaginary_wavenumber_per_cm": 141, "bonded_neighbours_Å": {"Cu67": "N84 1.99, Cu55 2.43, Cu70 2.43, Cu58 2.48, Cu47 2.54, Cu64 2.57, Cu56 2.59, Cu59 2.61, Ti73 2.76", "Ti73": "N75 1.95, N102 2.00, N93 2.06, Cu67 2.76, Cu64 2.77, Cu66 3.02", "N84": "C83 1.46, C85 1.46, Cu67 1.99, Cu70 2.18"}, "bader_charges_e": {"Cu67": 0.1, "Ti73": 1.86, "N84": -1.16, "sum over the atoms from the gas": -0.21}, "moments_muB": {"cell": 0.35, "Cu67": 0.0, "Ti73": 0.35, "N84": -0.01}, "work_function_eV": 3.04, "dipole_e_Å": 0.83, "other_bonds_since_the_reactants": "Cu64–Ti73, Cu64–N102, Cu66–Ti73, Cu66–N93 and Cu70–N84 formed"}, {"state": "the path's end", "is": "a minimum", "energy_eV": -2.28, "lengths_Å": {"Ti73–N84": 3.97, "N84–Cu67": 2.04}, "bonded_neighbours_Å": {"Cu67": "N84 2.04, Cu70 2.47, Cu58 2.50, Cu55 2.50, Cu47 2.61, Cu59 2.62, Cu56 2.62, Cu64 2.63, Ti73 3.10", "Ti73": "N75 1.90, N93 2.01, N102 2.02, Cu66 2.57, Cu64 2.77, Cu55 2.86, Cu69 2.91, Cu67 3.10", "N84": "C85 1.46, C83 1.46, Cu70 1.95, Cu67 2.04"}, "bader_charges_e": {"Cu67": 0.18, "Ti73": 1.82, "N84": -1.11, "sum over the atoms from the gas": -0.2}, "work_function_eV": 2.99, "dipole_e_Å": 0.87, "other_bonds_since_the_reactants": "Cu55–Ti73, Cu64–Ti73, Cu64–N102, Cu66–Ti73, Cu66–N93, Cu67–Ti73, Cu69–Ti73 and Cu70–N84 formed"}]}, "structures": {"about": "Positions in Å of the reacting groups and the atoms that hold them, with the vacuum along +z. The slab is periodic in its plane, so two bonded atoms may be printed a cell apart. The minima and saddles are r²SCAN+rVV10's.", "the path's start": "Cu47 2.52 0.01 9.83; Cu55 1.26 -1.75 11.08; Cu56 1.26 1.73 11.12; Cu58 3.80 -1.78 11.01; Cu59 3.75 1.77 11.10; Cu64 -0.07 -0.05 12.32; Cu66 0.05 -3.45 12.37; Cu67 2.53 -0.10 12.39; Cu69 2.58 -3.54 12.13; Cu70 5.04 0.02 12.14; Ti73 0.95 -1.32 14.52; C74 1.90 -2.02 17.14; N75 0.88 -1.25 16.46; C76 0.05 -0.60 17.45; H77 2.54 -1.37 17.77; H78 1.46 -2.78 17.80; H79 2.55 -2.54 16.44; H80 -0.42 -1.34 18.12; H81 -0.74 -0.01 17.00; H82 0.65 0.07 18.08; C83 4.01 -1.35 14.61; N84 2.82 -0.53 14.38; C85 3.01 0.73 15.12; H86 4.19 -1.49 15.69; H87 3.92 -2.33 14.12; H88 4.91 -0.88 14.18; H89 2.20 1.42 14.94; H90 3.93 1.22 14.77; H91 3.09 0.53 16.19; C92 1.51 -4.27 14.72; N93 0.44 -3.32 14.38; C94 -0.75 -3.73 15.14; H95 2.48 -3.96 14.30; H96 1.29 -5.26 14.30; H97 1.61 -4.37 15.81; H98 -1.62 -3.14 14.88; H99 -0.99 -4.78 14.91; H100 -0.57 -3.64 16.22; C101 -1.87 -0.46 14.62; N102 -0.52 0.02 14.32; C103 -0.39 1.42 14.75; H104 -2.06 -1.41 14.14; H105 -2.06 -0.56 15.70; H106 -2.62 0.27 14.24; H107 0.48 1.89 14.27; H108 -1.26 1.99 14.40; H109 -0.30 1.52 15.83", "the saddle": "Cu47 2.52 0.00 9.80; Cu55 1.27 -1.76 11.07; Cu56 1.27 1.73 11.10; Cu58 3.81 -1.81 10.99; Cu59 3.76 1.79 11.06; Cu64 -0.01 -0.05 12.30; Cu66 0.02 -3.48 12.32; Cu67 2.56 -0.14 12.33; Cu69 2.56 -3.50 12.18; Cu70 4.98 0.02 12.26; Ti73 1.20 -1.53 14.30; C74 2.54 -2.54 16.82; N75 1.63 -1.59 16.20; C76 0.96 -0.86 17.26; H77 3.29 -2.02 17.44; H78 2.00 -3.22 17.49; H79 3.08 -3.14 16.09; H80 0.54 -1.55 18.00; H81 0.14 -0.25 16.88; H82 1.66 -0.20 17.80; C83 4.47 -1.31 14.60; N84 3.67 -0.25 13.98; C85 3.81 0.95 14.81; H86 4.29 -1.35 15.68; H87 4.25 -2.29 14.15; H88 5.55 -1.14 14.46; H89 3.37 1.82 14.31; H90 4.87 1.18 14.97; H91 3.34 0.81 15.79; C92 1.18 -4.48 14.71; N93 0.30 -3.38 14.30; C94 -0.94 -3.50 15.07; H95 2.19 -4.36 14.31; H96 0.81 -5.44 14.32; H97 1.24 -4.55 15.81; H98 -1.71 -2.84 14.70; H99 -1.33 -4.53 14.98; H100 -0.76 -3.29 16.14; C101 -1.55 -0.19 14.75; N102 -0.15 -0.05 14.34; C103 0.35 1.26 14.79; H104 -2.03 -1.02 14.23; H105 -1.65 -0.34 15.83; H106 -2.10 0.73 14.49; H107 1.40 1.37 14.54; H108 -0.20 2.05 14.26; H109 0.20 1.40 15.86", "the path's end": "Cu47 2.51 -0.02 9.85; Cu55 1.26 -1.76 11.23; Cu56 1.28 1.74 11.11; Cu58 3.79 -1.78 11.06; Cu59 3.77 1.80 11.01; Cu64 0.01 0.05 12.37; Cu66 -0.08 -3.65 12.28; Cu67 2.64 -0.06 12.46; Cu69 2.49 -3.54 12.23; Cu70 5.09 0.08 12.23; Ti73 0.82 -2.01 14.05; C74 3.10 -3.55 15.50; N75 2.04 -2.58 15.38; C76 1.54 -2.17 16.68; H77 3.95 -3.15 16.08; H78 2.75 -4.46 16.01; H79 3.48 -3.84 14.51; H80 1.33 -3.04 17.32; H81 0.61 -1.60 16.59; H82 2.26 -1.53 17.21; C83 4.53 -0.75 14.81; N84 4.06 0.27 13.88; C85 4.11 1.55 14.56; H86 3.87 -0.82 15.69; H87 4.55 -1.73 14.32; H88 5.54 -0.52 15.17; H89 3.72 2.35 13.93; H90 5.15 1.82 14.84; H91 3.52 1.53 15.49; C92 0.01 -4.78 14.93; N93 -0.45 -3.55 14.29; C94 -1.84 -3.32 14.69; H95 1.02 -5.04 14.59; H96 -0.65 -5.61 14.65; H97 0.01 -4.68 16.02; H98 -2.27 -2.47 14.15; H99 -2.45 -4.21 14.48; H100 -1.92 -3.12 15.77; C101 -1.47 0.03 14.89; N102 -0.12 -0.25 14.41; C103 0.82 0.64 15.11; H104 -2.22 -0.51 14.30; H105 -1.59 -0.26 15.95; H106 -1.69 1.10 14.80; H107 1.85 0.33 14.92; H108 0.72 1.67 14.74; H109 0.63 0.63 16.19"}, "notes_on_the_results": {"doubts": ["In the saddle the molecule comes within 2.5 Å of its periodic image, so the values are those of a crowded layer.", "The single point of the saddle has a force of 0.14 eV/Å, where the run that made its structure had 0.01. That run had no spin, and the single point has moments."]}, "run_times": ["search for the step's paths with the learned potential PET-MAD and D3(BJ) (109 atoms): 4,658 s on 16 vCPUs (AMD EPYC).", "first guesses at the step's saddles with the learned potential PET-MAD and D3(BJ) (109 atoms): 419 s on 16 vCPUs (Intel Xeon).", "searches for saddles and their ends with a learned potential, and not DFT, 3 runs (109 atoms): 35 to 371 s each on one shared H100.", "turning groups about their bonds, with no energies: 2 s on 4 vCPUs (Intel Xeon).", "relaxations with a learned potential, and not DFT, 2 runs (109 atoms): 48 to 62 s each on one shared H100.", "checks of the proposed structures with the learned potential PET-MAD and D3(BJ), 2 runs (109 atoms): 27 to 182 s each on 8 vCPUs (AMD EPYC, Intel Xeon).", "r²SCAN+rVV10 relaxation in our DFT code, with the learned potential PET-MAD choosing the steps (72 atoms): 149 s on 16 vCPUs (AMD EPYC).", "r²SCAN+rVV10 single point in our DFT code, with a search for lower electronic states (72 atoms): 811 s on 16 vCPUs (AMD EPYC).", "r²SCAN+rVV10 relaxation of a molecule in our DFT code, with the learned potential PET-MAD choosing the steps (37 atoms): 38 s on 16 vCPUs (AMD EPYC).", "r²SCAN+rVV10 single point of a molecule in our DFT code, with a search for lower electronic states (37 atoms): 40 s on 16 vCPUs (AMD EPYC).", "r²SCAN+rVV10 search for saddles and their ends in our DFT code, with the learned potential PET-MAD choosing the steps (109 atoms): 4,502 s on 32 vCPUs (AMD EPYC).", "r²SCAN+rVV10 single point in our DFT code, with a search for lower electronic states, 11 runs (109 atoms): 490 to 1,456 s each on 32 vCPUs (AMD EPYC, Intel Xeon).", "r²SCAN+rVV10 relaxation in our DFT code, with the learned potential PET-MAD choosing the steps, 8 runs (109 atoms): 212 to 743 s each on 32 vCPUs (AMD EPYC, Intel Xeon).", "search for the lowest product with the learned potential PET-MAD and D3(BJ) (109 atoms): 721 s on 16 vCPUs (Intel Xeon).", "rev-vdW-DF2 single point in our DFT code, with a search for lower electronic states (109 atoms): 416 s on 32 vCPUs (Intel Xeon).", "RPBE single point in our DFT code, with a search for lower electronic states (109 atoms): 802 s on 32 vCPUs (Intel Xeon).", "rev-vdW-DF2 single point of a molecule in our DFT code, with a search for lower electronic states (37 atoms): 34 s on 16 vCPUs (AMD EPYC).", "RPBE single point of a molecule in our DFT code, with a search for lower electronic states (37 atoms): 15 s on 16 vCPUs (AMD EPYC).", "rev-vdW-DF2 single point in our DFT code, with a search for lower electronic states (72 atoms): 458 s on 16 vCPUs (Intel Xeon).", "RPBE single point in our DFT code, with a search for lower electronic states (72 atoms): 594 s on 16 vCPUs (Intel Xeon).", "rev-vdW-DF2 single points on 3 structures in our DFT code, with a search for lower electronic states (109 atoms): 1,226 s on 32 vCPUs (AMD EPYC).", "RPBE single points on 3 structures in our DFT code, with a search for lower electronic states (109 atoms): 1,077 s on 32 vCPUs (AMD EPYC).", "r²SCAN+rVV10 force constants by finite differences in our DFT code, 3 runs (109 atoms): 3,181 to 9,824 s each on 32 vCPUs (AMD EPYC, Intel Xeon).", "r²SCAN+rVV10 force constants by finite differences in our DFT code, 2 runs (37 to 72 atoms): 278 to 607 s each on 16 vCPUs (AMD EPYC)."]}